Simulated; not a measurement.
{"formula": "BaBi2CuS4", "space_group": "Cmcm", "property": "band gap", "method": {"name": "HSE06, without phonons or spin–orbit coupling, but for the values that name the coupling", "program": "dft", "known_error": "In our tests HSE06 closed several narrow gaps, of up to 0.3 eV, and an optical one of 0.75 eV. A zero can also be false where the real crystal has a lower symmetry."}, "notes": ["The calculation keeps the crystal's symmetry, so it could miss a gap that needs orbitals or charges to order, or atoms to pair."], "values": {"band_gap_eV": 0.0, "band_gap_with_spin_orbit_eV": 0.0}, "structure": {"cell": {"a": 4.369, "b": 12.823, "c": 13.891}, "sites": [["Ba", "4c", 0, 0.1178, 0.25], ["Bi", "8f", 0, 0.3728, 0.0515], ["Cu", "4c", 0, 0.851, 0.25], ["S", "4a", 0, 0, 0], ["S", "4c", 0, 0.433, 0.25], ["S", "8f", 0, 0.2665, 0.6184]], "relaxed_in": "r²SCAN+rVV10", "starting_structure": "a calculated one from the Alexandria database"}, "ground_state": {"method": "r²SCAN+rVV10", "program": "dft", "energy_above_hull_meV_per_atom": 109, "band_gap_eV": 0.0, "band_gap_with_spin_orbit_eV": 0.0, "magnetic_order": "none"}, "notes_on_the_results": {"notes": ["When HSE06 is made self-consistent with spin–orbit coupling, there is still no gap.", "The remaining notes are on the crystal's structure and ground state.", "Spin–orbit coupling takes the ground state's density of states at the Fermi level from 0.15 to 0.19 per eV per atom."]}, "run_times": {"this_property": ["HSE06 single point with band energies (16 atoms, 54 k-points, bands at 7 k-points): 32 s on 32 vCPUs (Intel Xeon).", "HSE06 single point (16 atoms, 54 k-points): 32 s on 32 vCPUs (Intel Xeon).", "r²SCAN+SOC single point with band energies (16 atoms, 80 k-points, with a search for the band edges over many further k-points): 21 s on 16 vCPUs (AMD EPYC).", "HSE06+SOC single point with band energies (16 atoms, 54 k-points, bands at 2 k-points): 7.6 min on 16 vCPUs (Intel Xeon).", "r²SCAN single point (16 atoms, 24 k-points): 9 s on 4 vCPUs (AMD EPYC).", "r²SCAN single point (16 atoms, 240 k-points): 14 s on 16 vCPUs (Intel Xeon).", "r²SCAN single point with band energies (16 atoms, 108 k-points, bands at 130 k-points): 24 s on 16 vCPUs (Intel Xeon).", "Together these used 2.9 vCPU-hours."]}}